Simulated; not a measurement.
{"formula": "Hg2SnGeAs4", "space_group": "I-4", "property": "electron–phonon coupling and superconductivity", "method": {"name": "An attempt at harmonic phonons and their coupling to the electrons by linear response in PBEsol, with spin–orbit coupling", "program": "dft", "known_error": "In our tests on 11 heavy superconductors it gave 0.4 to 3.4 times the measured transition temperatures, and typically 0.8 times."}, "notes": ["It's in PBEsol since we don't run r²SCAN's linear response with spin–orbit coupling."], "caution": "Some of these results are doubtful; see the notes after them.", "values": {"electron_phonon_coupling_lambda": null, "superconducting_temperature_K": null}, "structure": {"cell": {"a": 6.03, "c": 11.676}, "sites": [["Hg", "2a", 0, 0, 0], ["Hg", "2c", 0, 0.5, 0.25], ["Sn", "2b", 0, 0, 0.5], ["Ge", "2d", 0, 0.5, 0.75], ["As", "8g", 0.235, 0.2639, 0.6306]], "relaxed_in": "r²SCAN+rVV10", "starting_structure": "a calculated one from the Open Quantum Materials Database"}, "ground_state": {"method": "r²SCAN+rVV10", "program": "dft", "energy_above_hull_meV_per_atom": 38, "magnetic_order": "none"}, "notes_on_the_results": {"notes": ["No value is given. On its mesh of k-points, and without spin–orbit coupling, PBEsol gives it a gap of about 0.1 eV, so the linear response wasn't started. The crystal may be a semiconductor, or a semimetal whose small pockets that mesh misses.", "The run wasn't on the structure given, but on the one to which it relaxes again in PBEsol without dispersion forces or spin–orbit coupling.", "The remaining notes are on the crystal's structure and ground state.", "The ground state's bands, in r²SCAN+rVV10, touch or overlap only slightly, and that functional can close a real gap."]}, "run_times": {"this_property": ["PBEsol single point, 3 runs (8 atoms): from 7 s (4×4×4 k-mesh) to 15 s (200 k-points) on 4 vCPUs (Intel Xeon), summing to 37 s.", "PBEsol relaxation (8 atoms, 5×5×5 k-mesh, 5 steps): 17 s on 4 vCPUs (Intel Xeon).", "Together these used 3.6 vCPU-minutes."]}}